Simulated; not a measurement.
{"title": "Co-reactant's ligand exchange, on α-cristobalite SiO₂(101) with 4.9 single silanols per nm²: first HfCp(NMe₂)₃ binds at O–H and loses NMe₂ as HNMe₂; and in this step iPrOH replaces the grafted group's NMe₂ with OiPr, releasing HNMe₂", "sort": "co-reactant's ligand exchange", "process": "Steps of this sort occur in a co-reactant's half-cycle of atomic layer deposition. These molecules and this surface are one of many combinations that were calculated for comparison, and need not be a working process.", "equation": "O–Hf(C₅H₅)(NMe₂)₂* + iPrOH → O–Hf(C₅H₅)(NMe₂)(OiPr)* + HNMe₂", "notation": "A star marks what is bound to the surface. The atoms before a grafted atom count the surface's hydrogens that its ligands have taken, and it may be bonded to more. Cp is cyclopentadienyl and NMe₂ is dimethylamido.", "surface": "α-cristobalite SiO₂(101) with 4.9 single silanols per nm², carrying the product of O–H* + HfCp(NMe₂)₃ → O–Hf(C₅H₅)(NMe₂)₂* + HNMe₂. Its Hf atom is bonded to one O of the face's own", "molecules": ["HfCp(NMe₂)₃, (cyclopentadienyl)tris(dimethylamido)hafnium", "iPrOH, isopropanol", "HNMe₂, dimethylamine"], "series": [{"series": "on α-cristobalite SiO₂(101) with 4.9 single silanols per nm²: first M(C₅H₅)(NMe₂)₃ binds at O–H and loses NMe₂ as HNMe₂; and in this step iPrOH replaces the grafted group's NMe₂ with OiPr, releasing HNMe₂", "what_changes": "the central atom M", "here": "Hf"}, {"series": "on α-cristobalite SiO₂(101) with 4.9 single silanols per nm²: first a precursor of Hf binds at O–H and loses NMe₂ as HNMe₂; and in this step iPrOH replaces the grafted group's NMe₂ with OiPr, releasing HNMe₂", "what_changes": "the rest of the precursor", "here": "HfCp(NMe₂)₃"}, {"series": "on α-cristobalite SiO₂(101) with 4.9 single silanols per nm²: first HfCp(NMe₂)₃ binds at O–H and loses NMe₂ as HNMe₂; and in this step HY replaces the grafted group's NMe₂ with Y, releasing HNMe₂", "what_changes": "the molecule HY", "here": "iPrOH"}], "method": {"slab": "The slab was cut from the bulk crystal, with two sheets of tetrahedra. Its lowest layers are held at the bulk's places, and their cut bonds are capped with H. Its top was annealed with the learned potential PET-MAD-S 1.6, and r²SCAN+rVV10 then chose among several forms. The cell has r²SCAN+rVV10's own lattice constants. For this record DFT relaxed all but the 40 held atoms of the slab's 140 (HfSi₃₂C₉H₃₂N₂O₆₄), in a periodic cell of 12.86 by 12.86 Å at 99° (1.63 nm²) that is 30 Å high.", "dft": "Plane-wave PAW DFT in our DFT code, with a cutoff of 540 eV (around which the plane waves fade out), the Γ point alone, Gaussian smearing of 0.01 eV and a dipole correction. Each gas is one molecule in a box, at the same cutoff. Structures were converged on r²SCAN+rVV10's own forces, to 0.03 eV/Å unless a doubt says otherwise, by our optimiser, in which a learned potential only chooses the next point. Each energy is then a single point with a search for lower electronic states, magnetic ones included. The values in HSE06-D3(BJ), rev-vdW-DF2, RPBE and ωB97M-V are such single points on r²SCAN+rVV10's structures, and not those methods' own minima or saddles. RPBE has no dispersion term, so can put a state that dispersion binds, as it does a large adsorbed molecule, far too high.", "search": "Paths were searched with the potential PET-MAD (PET-MAD-S 1.6, learned from r²SCAN without spin), with D3(BJ) added. From 6 choices of reacting atoms it relaxed 204 poses with the bonds half made, tried to climb from 32 of them to saddles, and drove the bonds from 20 other starts, and found 43 paths, repeats included. The choices were of these sorts: at the grafted Hf, with the molecule's hydrogen going straight to the NMe₂; at the grafted Hf, with the molecule's proton passed on by an OH bonded to one Si. A second learned potential made 151 further searches for saddles and relaxed 200 poses of the adsorbed gas. 8 of the lowest paths were then tried in DFT. The record gives one that runs downhill from the gas if there is one, and otherwise the lowest, preferring those without side reactions. Each saddle has a negative curvature in DFT, and was followed down on both sides. A lower path, or another reaction altogether, may exist. Any barrier between the gas and the path's start wasn't searched for in DFT.", "zero_point_terms": "They are harmonic, from the vibrations of 16 atoms at and around the reacting bonds, with all the others held. Each is for r²SCAN+rVV10's own states, and needn't suit a method whose value is between others. None is given for a value whose free molecule isn't wholly among those atoms.", "warnings": "The optimiser's points go through the program's interface for dynamics, which can warn of a trajectory's energy whenever the search jumps to an unrelated structure. A real change of electronic state at a given structure shows against its single point, and is then listed as a doubt."}, "known_errors": ["This sort of step missed our check against measurements. Against 4 measured apparent activation energies, of silanes with silica's OH and of water with Al–CH₃, with zero-point terms added, r²SCAN+rVV10 was off by 0.27 eV on average (31% of their mean size), and too low in 2. On the same structures the error was 0.26 eV (30%) in HSE06-D3(BJ), 0.28 eV (33%) in rev-vdW-DF2, 0.48 eV (56%) in RPBE. Of 5 differences over 0.3 eV between those cases, r²SCAN+rVV10 had the right sign in 3, and was off by 0.45 eV (55%) on average. One reference was measured in supercritical CO₂, and one is our slope through two measured rates. No barrier of a metal precursor, or on a nitride, was checked. As a rough test of energies, one molecule's ligand exchanges in r²SCAN+rVV10 released this share of a whole cycle's measured heat, which includes the film's condensation: 72% for Al₂O₃.", "In 97 random steps of this kind, searched with one potential, a second search with twice the tries found a path more than 0.1 eV lower, or one with no barrier, in 16, where barriers averaged 0.9 eV. Three slower ones hadn't ended, and neither search can find a mechanism that wasn't among its routes.", "On our structures, mostly of non-metals, VASP's single points repeated 133 of r²SCAN+rVV10's barriers to 0.008 eV on average (1% of their mean size), and 159 reaction energies to 0.012 eV (1%). A finer k-mesh moved such values by under 0.01 eV on average (under 1%), and by 0.17 eV at most.", "Energies are electronic ones, extrapolated to no smearing, with no zero-point, thermal or entropy terms and no spin–orbit coupling. They hold for this slab and coverage, and the slab's size wasn't varied for this case."], "doubts": ["Some of these results are doubtful; see the notes after them."], "reacting_bonds": {"site_and_mechanism": "at the grafted Hf, with the molecule's hydrogen going straight to the NMe₂", "bonds_to_form": ["H152–N124", "Hf112–O144"], "bonds_to_break": ["O144–H152"], "bonds_free_to_break_or_stay": ["Hf112–N124"]}, "outcome": "Two saddles were found on the path.", "values": [{"quantity": "barrier", "definition": "The energy of saddle 2 less that of the adsorbed complex. It's the path's largest rise from a minimum to a later saddle. The path itself starts 0.35 eV above the latter, and no barrier between those two was calculated.", "eV": {"r²SCAN+rVV10": 0.62, "HSE06-D3(BJ)": 0.71, "rev-vdW-DF2": 0.62, "RPBE": 0.88, "ωB97M-V": 0.61}, "agreement": "The slab's 4 methods with dispersion span 0.10 eV, or 16% of r²SCAN+rVV10's value.", "zero_point_term_to_add_eV": {"r²SCAN+rVV10": 0.03}}, {"quantity": "saddle's energy from the gas", "definition": "The energy of saddle 2 less that of the reactants apart. It's negative where the saddle lies below the gas's level.", "eV": {"r²SCAN+rVV10": -0.33, "HSE06-D3(BJ)": -0.24, "rev-vdW-DF2": -0.27, "RPBE": 0.71, "ωB97M-V": -0.3}, "agreement": "The slab's 4 methods with dispersion agree on the sign, and span 0.09 eV, or 27% of r²SCAN+rVV10's value. RPBE, without dispersion, has the opposite sign to r²SCAN+rVV10."}, {"quantity": "reverse barrier", "definition": "The energy of saddle 2 less that of the path's end. It's the largest such rise on the way back from the path's end.", "eV": {"r²SCAN+rVV10": 0.29, "HSE06-D3(BJ)": 0.24, "rev-vdW-DF2": 0.2, "RPBE": 0.02, "ωB97M-V": 0.38}, "agreement": "The slab's 4 methods with dispersion span 0.18 eV, or 62% of r²SCAN+rVV10's value.", "zero_point_term_to_add_eV": {"r²SCAN+rVV10": -0.03}}, {"quantity": "adsorption energy", "definition": "The energy of the adsorbed complex less that of the reactants apart. It's negative where the gas binds, before it reacts. Only places near the reacting sites were searched.", "eV": {"r²SCAN+rVV10": -0.95, "HSE06-D3(BJ)": -0.95, "rev-vdW-DF2": -0.9, "RPBE": -0.17, "ωB97M-V": -0.91}, "agreement": "The slab's 4 methods with dispersion agree on the sign, and span 0.05 eV, or 5% of r²SCAN+rVV10's value. RPBE, without dispersion, has the same sign as r²SCAN+rVV10."}, {"quantity": "reaction energy", "definition": "The energy of the products apart less that of the reactants apart. It's negative where the step releases energy. The surface after was relaxed from this path's end, and may not be in its lowest form.", "eV": {"r²SCAN+rVV10": -0.65, "HSE06-D3(BJ)": -0.62, "rev-vdW-DF2": -0.58, "RPBE": -0.54, "ωB97M-V": -0.69}, "agreement": "The slab's 4 methods with dispersion agree on the sign, and span 0.11 eV, or 17% of r²SCAN+rVV10's value. RPBE, without dispersion, has the same sign as r²SCAN+rVV10."}, {"quantity": "reaction energy to the lowest product found", "definition": "The same equation's energy, to the lowest product of a separate search over sites and conformers, which a learned potential proposed and DFT relaxed. No path to that product was calculated. This case's series take this value. Its route or site, before it relaxed: at the grafted Hf, with the molecule's hydrogen going straight to the NMe₂. In it Hf112 is bonded to O144, O98, N133, C116, C117, C115, C113 and C114; O144 is bonded to C142 and Hf112.", "eV": {"r²SCAN+rVV10": -0.87, "HSE06-D3(BJ)": -0.88, "rev-vdW-DF2": -0.83, "RPBE": -0.83, "ωB97M-V": -0.92}, "agreement": "The slab's 4 methods with dispersion agree on the sign, and span 0.09 eV, or 10% of r²SCAN+rVV10's value. RPBE, without dispersion, has the same sign as r²SCAN+rVV10."}, {"quantity": "reaction energy before anything leaves", "definition": "The energy of the path's end less that of the reactants apart.", "eV": {"r²SCAN+rVV10": -0.62, "HSE06-D3(BJ)": -0.48, "rev-vdW-DF2": -0.47, "RPBE": 0.69, "ωB97M-V": -0.68}, "agreement": "The slab's 4 methods with dispersion agree on the sign, and span 0.21 eV, or 34% of r²SCAN+rVV10's value. RPBE, without dispersion, has the opposite sign to r²SCAN+rVV10."}, {"quantity": "desorption energy of what leaves", "definition": "The energy of the products apart less that of the path's end. It includes the surface's relaxation afterwards, and no barrier to it was searched for.", "eV": {"r²SCAN+rVV10": -0.03, "HSE06-D3(BJ)": -0.14, "rev-vdW-DF2": -0.11, "RPBE": -1.23, "ωB97M-V": -0.01}, "agreement": "The slab's 4 methods with dispersion agree on the sign, and span 0.13 eV.", "zero_point_term_to_add_eV": {"r²SCAN+rVV10": -0.1}}], "notes": ["The first path began above the adsorbed complex, and had its top at -0.09 eV from the reactants apart in r²SCAN+rVV10. So the potential also drove the step's bonds from that complex, and DFT tried the lowest of those paths. This record gives the second path. The first's last energy is -0.78 eV.", "No rate is given, since the barrier or the vibrations that were calculated don't support one."], "states": {"about": "All of these are r²SCAN+rVV10's, unless a key names another method. An atom's number is its place in the cell, and a bonded neighbour is any atom within about 1.3 times the sum of the covalent radii, which at a saddle can be a mere contact. Energies count from the surface before the step, with any arriving gas far away. An imaginary wavenumber is from DFT's curvature along a direction that the optimiser's model gave, so its size is a lower limit. Stiff vibrations are the harmonic ones above 1300 cm⁻¹, of the atoms around the reacting bonds alone. A slab's gap and edges are those of the whole thin slab at its k-points, surface states and underside included, so they aren't the material's own. Where a molecule has no bound empty level, its LUMO is a state of its box. The dipole is the whole cell's, and is positive where its positive end is on top.", "in_order": [{"state": "the surface before the step", "is": "a minimum", "lengths_Å": {"Hf112–N124": 2.1}, "bonded_neighbours_Å": {"Hf112": "O98 1.98, N133 2.01, N124 2.10, C114 2.48, C113 2.48, C117 2.50, C115 2.51, C116 2.52, C134 2.80", "N124": "C123 1.46, C125 1.46, Hf112 2.10"}, "bader_charges_e": {"Hf112": 2.42, "N124": -1.26}, "gap_eV": {"r²SCAN+rVV10": 4.27, "HSE06-D3(BJ)": 5.05}, "band_edges_from_the_vacuum_eV": {"r²SCAN+rVV10": {"highest_filled": -5.33, "lowest_empty": -1.06}, "HSE06-D3(BJ)": {"highest_filled": -5.92, "lowest_empty": -0.87}}, "dipole_e_Å": 0.47}, {"state": "the arriving gas", "is": "a molecule of C₃H₈O", "lengths_Å": {"O144–H152": 0.96}, "stiff_vibrations_per_cm": [1339, 1392, 2952, 3811], "bonded_neighbours_Å": {"O144": "H152 0.96, C142 1.43", "H152": "O144 0.96"}, "bader_charges_e": {"O144": -1.11, "H152": 0.55}, "homo_lumo_gap_eV": {"r²SCAN+rVV10": 6.31, "HSE06-D3(BJ)": 6.9}}, {"state": "the adsorbed complex", "is": "a minimum off the path, the lowest that was found with the gas whole, which may lie at another site", "energy_eV": -0.95, "lengths_Å": {"O144–H152": 0.99, "O144–H111": 1.7, "O144–H103": 1.71}, "bonded_neighbours_Å": {"H103": "O100 0.98", "H111": "O107 0.98", "O144": "H152 0.99, C142 1.45", "H152": "O144 0.99"}, "bader_charges_e": {"H103": 0.65, "H111": 0.65, "O144": -1.19, "H152": 0.64, "sum over the atoms from the gas": 0.04}, "gap_eV": {"r²SCAN+rVV10": 4.25, "HSE06-D3(BJ)": 5.05}, "dipole_e_Å": 0.78}, {"state": "the path's start", "is": "a minimum", "energy_eV": -0.6, "lengths_Å": {"H152–N124": 1.74, "Hf112–O144": 4.04, "O144–H152": 1.01, "Hf112–N124": 2.1}}, {"state": "saddle 1", "is": "a saddle", "energy_eV": -0.5, "lengths_Å": {"H152–N124": 1.27, "Hf112–O144": 3.92, "O144–H152": 1.26, "Hf112–N124": 2.18}, "angles_deg": {"O144–H152–N124": 173, "Hf112–N124–H152": 110, "H152–O144–Hf112": 28, "N124–Hf112–O144": 36}, "imaginary_wavenumber_per_cm": 752, "bonded_neighbours_Å": {"Hf112": "O98 1.96, N133 2.00, N124 2.18, C114 2.48, C113 2.48, C117 2.49, C115 2.50, C116 2.51, C134 2.79", "N124": "H152 1.27, C123 1.47, C125 1.48, Hf112 2.18", "O144": "H152 1.26, C142 1.43", "H152": "O144 1.26, N124 1.27"}, "bader_charges_e": {"Hf112": 2.41, "N124": -1.22, "O144": -1.19, "H152": 0.55}, "gap_eV": {"r²SCAN+rVV10": 4.24, "HSE06-D3(BJ)": 5.18}, "dipole_e_Å": 0.87}, {"state": "intermediate 1", "is": "a minimum", "energy_eV": -0.56, "lengths_Å": {"H152–N124": 1.08, "Hf112–O144": 4.08, "O144–H152": 1.61, "Hf112–N124": 2.24}}, {"state": "saddle 2", "is": "a saddle", "energy_eV": -0.33, "lengths_Å": {"H152–N124": 1.03, "Hf112–O144": 2.99, "O144–H152": 1.94, "Hf112–N124": 2.28}, "angles_deg": {"O144–H152–N124": 144, "Hf112–N124–H152": 94, "H152–O144–Hf112": 58, "N124–Hf112–O144": 64}, "imaginary_wavenumber_per_cm": 40, "bonded_neighbours_Å": {"Hf112": "O98 1.95, N133 2.01, N124 2.28, C113 2.47, C117 2.50, C114 2.50, C115 2.51, C116 2.51", "N124": "H152 1.03, C123 1.47, C125 1.48, Hf112 2.28", "O144": "C142 1.42", "H152": "N124 1.03"}, "bader_charges_e": {"Hf112": 2.43, "N124": -1.17, "O144": -1.21, "H152": 0.45}, "gap_eV": {"r²SCAN+rVV10": 3.89, "HSE06-D3(BJ)": 4.8}, "dipole_e_Å": 1.01}, {"state": "the path's end", "is": "a minimum", "energy_eV": -0.62, "lengths_Å": {"H152–N124": 1.02, "Hf112–O144": 2.2, "O144–H152": 2.16, "Hf112–N124": 2.39}, "bonded_neighbours_Å": {"Hf112": "O98 1.99, O144 2.20, N133 2.05, N124 2.39, C116 2.53, C115 2.55, C113 2.58, C114 2.58, C117 2.58", "N124": "H152 1.02, C123 1.47, C125 1.48, Hf112 2.39", "O144": "C142 1.44, Hf112 2.20", "H152": "N124 1.02"}, "bader_charges_e": {"Hf112": 2.48, "N124": -1.12, "O144": -1.21, "H152": 0.41}, "gap_eV": {"r²SCAN+rVV10": 3.61, "HSE06-D3(BJ)": 4.31}, "dipole_e_Å": 0.83}, {"state": "the surface after the step", "is": "a minimum", "lengths_Å": {"Hf112–O144": 2.04}, "stiff_vibrations_per_cm": [1307, 1364, 2990, 3530], "bonded_neighbours_Å": {"Hf112": "O98 1.97, O144 2.04, N133 2.01, C114 2.46, C115 2.48, C113 2.49, C117 2.51, C116 2.52, C134 2.79", "O144": "C142 1.45, Hf112 2.04"}, "bader_charges_e": {"Hf112": 2.46, "O144": -1.22}, "gap_eV": {"r²SCAN+rVV10": 4.41, "HSE06-D3(BJ)": 5.15}, "band_edges_from_the_vacuum_eV": {"r²SCAN+rVV10": {"highest_filled": -5.31, "lowest_empty": -0.91}, "HSE06-D3(BJ)": {"highest_filled": -5.91, "lowest_empty": -0.76}}, "dipole_e_Å": 0.56}, {"state": "the leaving gas", "is": "a molecule of C₂H₇N", "lengths_Å": {"H152–N124": 1.01}, "bonded_neighbours_Å": {"N124": "H152 1.01, C125 1.45, C123 1.45", "H152": "N124 1.01"}, "bader_charges_e": {"N124": -1.03, "H152": 0.34}, "homo_lumo_gap_eV": {"r²SCAN+rVV10": 5.15, "HSE06-D3(BJ)": 5.6}}]}, "structures": {"about": "Positions in Å of the reacting groups and the atoms that hold them, with the vacuum along +z. The slab is periodic in its plane, so two bonded atoms may be printed a cell apart. The minima and saddles are r²SCAN+rVV10's.", "the path's start": "Hf112 0.81 10.50 15.89; C123 0.35 12.28 18.37; N124 0.87 12.28 17.01; C125 2.15 13.00 16.92; H126 -0.61 11.76 18.41; H127 1.04 11.79 19.08; H128 0.21 13.30 18.74; H129 2.89 12.60 17.64; H130 2.56 12.93 15.91; H131 2.02 14.07 17.13; C141 -2.32 15.41 17.18; C142 -0.84 15.32 16.87; C143 -0.25 16.62 16.36; O144 -0.63 14.28 15.88; H145 -2.51 16.17 17.94; H146 -2.70 14.45 17.54; H147 -2.89 15.68 16.28; H148 -0.30 15.02 17.77; H149 0.82 16.54 16.22; H150 -0.45 17.42 17.08; H151 -0.70 16.91 15.41; H152 -0.16 13.47 16.29", "saddle 1": "Hf112 0.78 10.64 15.86; C123 0.26 12.50 18.30; N124 0.80 12.55 16.93; C125 2.13 13.19 16.91; H126 -0.79 12.18 18.26; H127 0.81 11.81 18.94; H128 0.30 13.49 18.76; H129 2.82 12.70 17.61; H130 2.56 13.15 15.91; H131 2.05 14.25 17.19; C141 -2.30 15.50 17.05; C142 -0.81 15.39 16.73; C143 -0.22 16.69 16.21; O144 -0.59 14.32 15.81; H145 -2.48 16.29 17.79; H146 -2.67 14.56 17.45; H147 -2.87 15.73 16.15; H148 -0.29 15.15 17.67; H149 0.86 16.61 16.09; H150 -0.44 17.51 16.89; H151 -0.64 16.94 15.23; H152 0.06 13.38 16.34", "saddle 2": "Hf112 0.87 11.13 15.90; C123 2.05 13.18 18.13; N124 1.92 12.99 16.68; C125 3.18 13.37 15.99; H126 1.13 12.89 18.64; H127 2.87 12.56 18.50; H128 2.28 14.22 18.37; H129 4.00 12.76 16.35; H130 3.06 13.23 14.92; H131 3.39 14.43 16.17; C141 -2.46 14.49 16.91; C142 -0.95 14.36 16.75; C143 -0.30 15.74 16.88; O144 -0.57 13.73 15.54; H145 -2.70 14.91 17.89; H146 -2.95 13.52 16.83; H147 -2.88 15.15 16.14; H148 -0.60 13.73 17.59; H149 0.79 15.70 16.80; H150 -0.56 16.20 17.84; H151 -0.65 16.40 16.08; H152 1.19 13.63 16.33", "the path's end": "Hf112 0.76 11.35 15.93; C123 2.41 13.18 18.26; N124 2.12 13.11 16.82; C125 3.34 13.41 16.02; H126 1.50 13.02 18.83; H127 3.14 12.42 18.52; H128 2.83 14.16 18.52; H129 4.14 12.73 16.29; H130 3.12 13.30 14.96; H131 3.65 14.44 16.20; C141 -2.30 13.77 16.94; C142 -0.80 13.91 16.75; C143 -0.43 15.40 16.73; O144 -0.32 13.24 15.57; H145 -2.59 14.26 17.88; H146 -2.59 12.73 17.00; H147 -2.85 14.24 16.13; H148 -0.33 13.45 17.64; H149 0.65 15.58 16.67; H150 -0.81 15.89 17.62; H151 -0.87 15.88 15.85; H152 1.48 13.86 16.59"}, "notes_on_the_results": {"doubts": ["Another proposed path, which might be lower, came to nothing in DFT. Its hardest step came after the ligand was freed."]}, "run_times": ["search for the lowest product with the learned potential PET-MAD and D3(BJ), 2 runs (150 to 152 atoms): 647 to 825 s each on 16 vCPUs (AMD EPYC, Intel Xeon).", "first guesses at the step's saddles with the learned potential PET-MAD and D3(BJ), 2 runs (150 to 152 atoms): 430 to 913 s each on 16 vCPUs (AMD EPYC, Intel Xeon).", "relaxations with a learned potential, and not DFT, 3 runs (140 to 152 atoms): 28 to 51 s each on one shared H100.", "checks of the proposed structures with the learned potential PET-MAD and D3(BJ), 3 runs (150 to 152 atoms): 74 to 498 s each on 8 vCPUs (AMD EPYC, Intel Xeon).", "r²SCAN+rVV10 relaxation in our DFT code, with the learned potential PET-MAD choosing the steps, 18 runs (112 to 152 atoms): 32 to 389 s each on 16 vCPUs (AMD EPYC, Intel Xeon, Intel Xeon 6975P-C).", "r²SCAN+rVV10 single point in our DFT code, with a search for lower electronic states, 26 runs (112 to 152 atoms): 43 to 468 s each on 16 vCPUs (AMD EPYC, Intel Xeon, Intel Xeon 6975P-C).", "r²SCAN+rVV10 relaxation of a molecule in our DFT code, with the learned potential PET-MAD choosing the steps (38 atoms): 103 s on 16 vCPUs (AMD EPYC).", "r²SCAN+rVV10 single point of a molecule in our DFT code, with a search for lower electronic states (38 atoms): 48 s on 16 vCPUs (AMD EPYC).", "search for the step's paths with the learned potential PET-MAD and D3(BJ) (152 atoms): 7,105 s on 16 vCPUs (AMD EPYC).", "searches for saddles and their ends with a learned potential, and not DFT, 3 runs (152 atoms): 11 to 89 s each on one shared H100.", "turning groups about their bonds, with no energies: 3 s on 4 vCPUs (AMD EPYC).", "r²SCAN+rVV10 relaxation of a molecule in our DFT code, with the learned potential PET-MAD choosing the steps, 5 runs (10 to 12 atoms): 19 to 46 s each on 8 vCPUs (AMD EPYC, Intel Xeon).", "r²SCAN+rVV10 single point of a molecule in our DFT code, with a search for lower electronic states, 5 runs (10 to 12 atoms): 22 to 45 s each on 8 vCPUs (AMD EPYC, Intel Xeon).", "r²SCAN+rVV10 search for saddles and their ends in our DFT code, with the learned potential PET-MAD choosing the steps, 2 runs (152 atoms): 2,165 to 21,739 s each on 16 vCPUs (Intel Xeon, Intel Xeon 6975P-C).", "rev-vdW-DF2 single point in our DFT code, with a search for lower electronic states, 2 runs (140 to 142 atoms): 85 to 130 s each on 16 vCPUs (Intel Xeon).", "RPBE single point in our DFT code, with a search for lower electronic states, 2 runs (140 to 142 atoms): 131 to 143 s each on 16 vCPUs (Intel Xeon).", "HSE06-D3(BJ) single point in our DFT code, with a search for lower electronic states, 2 runs (140 to 142 atoms): 15 to 17 s each on one H100.", "ωB97M-V single point in our DFT code, with a search for lower electronic states, 2 runs (140 to 142 atoms): 32 to 34 s each on one H100.", "rev-vdW-DF2 single point of a molecule in our DFT code, with a search for lower electronic states, 3 runs (10 to 12 atoms): 17 to 27 s each on 8 vCPUs (AMD EPYC).", "RPBE single point of a molecule in our DFT code, with a search for lower electronic states, 3 runs (10 to 12 atoms): 9 to 17 s each on 8 vCPUs (AMD EPYC).", "HSE06-D3(BJ) single point of a molecule in our DFT code, with a search for lower electronic states, 3 runs (10 to 12 atoms): 20 to 27 s each on 8 vCPUs (AMD EPYC).", "ωB97M-V single point of a molecule in our DFT code, with a search for lower electronic states, 3 runs (10 to 12 atoms): 45 to 93 s each on 8 vCPUs (AMD EPYC).", "rev-vdW-DF2 single points on 4 structures in our DFT code, with a search for lower electronic states (152 atoms): 273 s on 16 vCPUs (AMD EPYC).", "RPBE single points on 4 structures in our DFT code, with a search for lower electronic states (152 atoms): 493 s on 16 vCPUs (Intel Xeon).", "HSE06-D3(BJ) single points on 4 structures in our DFT code, with a search for lower electronic states (152 atoms): 65 s on one H100.", "ωB97M-V single points on 4 structures in our DFT code, with a search for lower electronic states (152 atoms): 134 s on one H100.", "r²SCAN+rVV10 force constants by finite differences in our DFT code, 11 runs (140 to 152 atoms): 441 to 2,320 s each on 16 vCPUs (AMD EPYC, Intel Xeon, Intel Xeon 6975P-C).", "r²SCAN+rVV10 force constants by finite differences in our DFT code, 3 runs (10 to 12 atoms): 140 to 305 s each on 8 vCPUs (AMD EPYC, Intel Xeon).", "search for paths from the adsorbed complex with the learned potential PET-MAD and D3(BJ) (152 atoms): 2,849 s on 8 vCPUs (AMD EPYC).", "r²SCAN+rVV10 search for a saddle in our DFT code, with the learned potential PET-MAD choosing the steps, 2 runs (152 atoms): 167 to 335 s each on 16 vCPUs (AMD EPYC, Intel Xeon).", "rev-vdW-DF2 single points on 5 structures in our DFT code, with a search for lower electronic states (152 atoms): 486 s on 16 vCPUs (Intel Xeon).", "RPBE single points on 5 structures in our DFT code, with a search for lower electronic states (152 atoms): 323 s on 16 vCPUs (Intel Xeon).", "HSE06-D3(BJ) single points on 5 structures in our DFT code, with a search for lower electronic states (152 atoms): 110 s on one H100.", "ωB97M-V single points on 5 structures in our DFT code, with a search for lower electronic states (152 atoms): 213 s on one H100."]}